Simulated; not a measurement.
{"formula": "SrCa2Te3", "space_group": "Immm", "property": "infrared spectrum", "method": {"name": "r²SCAN+rVV10, from the harmonic vibrations at Γ and the Born charges, with the response to a field in r²SCAN", "program": "dft", "known_error": "In our tests of r²SCAN on 200 measured infrared and Raman lines of 41 crystals, half of the frequencies were within 1.6% and nine in ten within 7%, soft ones worst, but no intensity was compared with a measurement."}, "notes": ["By symmetry, the optical modes are 2Ag + 2B2g + 2B3g, seen in Raman spectra alone; and 3B1u + 3B2u + 3B3u, seen in infrared spectra alone.", "Only a few kinds of bond are examined in naming a mode's motion, so it may also stretch others.", "The lines are at their harmonic, transverse frequencies. Stability away from Γ wasn't calculated. Intensities are areas, averaged over directions and for a mole of the formula as it's written. A relative one has the largest as 100, and is null where symmetry forbids the line. Brackets give the direction of the field that is absorbed. Only the main shares of the kinetic energy are given.", "The values leave out spin–orbit coupling.", "The remaining notes are on the crystal's structure and ground state.", "The gap in r²SCAN+rVV10 is typically 20 to 30% too narrow, by our tests.", "With spin–orbit coupling a gap in r²SCAN+rVV10 is usually too narrow, so it needn't be nearer the real one than the gap without."], "caution": "Some of these results are doubtful; see the notes after them.", "values": {"infrared_active_lines": 9, "strongest_line_cm-1": 143, "its_intensity_km_per_mol": 441, "total_intensity_km_per_mol": 1387, "highest_polar_longitudinal_frequency_cm-1": 212, "lines": [{"frequency_cm-1": 69, "symmetry": "B2u (∥ b)", "relative_intensity": 1, "raman_active": false, "kinetic_energy": "Te 69%, Sr 26%"}, {"frequency_cm-1": 76, "symmetry": "B3u (∥ a)", "relative_intensity": 2, "raman_active": false, "kinetic_energy": "Te 79%, Sr 19%"}, {"frequency_cm-1": 76, "symmetry": "B3g", "relative_intensity": null, "raman_active": true, "kinetic_energy": "Te 81%, Ca 19%"}, {"frequency_cm-1": 86, "symmetry": "B2g", "relative_intensity": null, "raman_active": true, "kinetic_energy": "Te 88%"}, {"frequency_cm-1": 97, "symmetry": "B1u (∥ c)", "relative_intensity": 4, "raman_active": false, "kinetic_energy": "Te 85%"}, {"frequency_cm-1": 104, "symmetry": "Ag", "relative_intensity": null, "raman_active": true, "kinetic_energy": "Te 97%"}, {"frequency_cm-1": 117, "symmetry": "B3u (∥ a)", "relative_intensity": 6, "raman_active": false, "kinetic_energy": "Sr 64%, Te 31%", "motion": "stretches Sr–Te"}, {"frequency_cm-1": 133, "symmetry": "B1u (∥ c)", "relative_intensity": 33, "raman_active": false, "kinetic_energy": "Sr 66%, Te 34%", "motion": "stretches Sr–Te"}, {"frequency_cm-1": 143, "symmetry": "B2u (∥ b)", "relative_intensity": 100, "raman_active": false, "kinetic_energy": "Ca 74%, Te 23%", "motion": "stretches Ca–Te"}, {"frequency_cm-1": 149, "symmetry": "B3g", "relative_intensity": null, "raman_active": true, "kinetic_energy": "Ca 81%, Te 19%", "motion": "stretches Ca–Te"}, {"frequency_cm-1": 149, "symmetry": "B2g", "relative_intensity": null, "raman_active": true, "kinetic_energy": "Ca 88%", "motion": "stretches Ca–Te"}, {"frequency_cm-1": 155, "symmetry": "B2u (∥ b)", "relative_intensity": 4, "raman_active": false, "kinetic_energy": "Sr 55%, Te 38%", "motion": "stretches Sr–Te"}, {"frequency_cm-1": 157, "symmetry": "B3u (∥ a)", "relative_intensity": 98, "raman_active": false, "kinetic_energy": "Ca 78%, Te 21%", "motion": "stretches Ca–Te"}, {"frequency_cm-1": 167, "symmetry": "B1u (∥ c)", "relative_intensity": 66, "raman_active": false, "kinetic_energy": "Ca 85%", "motion": "stretches Ca–Te"}, {"frequency_cm-1": 184, "symmetry": "Ag", "relative_intensity": null, "raman_active": true, "kinetic_energy": "Ca 97%", "motion": "stretches Ca–Te"}]}, "structure": {"cell": {"a": 4.561, "b": 6.472, "c": 13.688}, "sites": [["Sr", "2a", 0, 0, 0], ["Ca", "4i", 0, 0, 0.3345], ["Te", "2d", 0.5, 0, 0.5], ["Te", "4j", 0.5, 0, 0.1738]], "relaxed_in": "r²SCAN+rVV10", "starting_structure": "a calculated one from the Alexandria database"}, "ground_state": {"method": "r²SCAN+rVV10", "program": "dft", "energy_above_hull_meV_per_atom": 11, "magnetic_order": "none"}, "notes_on_the_results": {"notes": ["The second strongest line, at 157 cm⁻¹, is 98% as strong as the strongest, so a small error could make them change places.", "The Born charges, as means over directions and each element's atoms, are 2.35 for Sr, 2.37 for Ca and −2.36 for Te."]}, "run_times": {"this_property": ["r²SCAN+rVV10 finite-difference Γ-point phonons with their ground state (6 atoms, 72 k-points): 28 s on 16 vCPUs (AMD EPYC).", "r²SCAN DFPT permittivity and Born charges with their ground state (6 atoms, 72 k-points, further k-points of its own for the field's response): 48 s on 4 vCPUs (AMD EPYC).", "Together these used 11 vCPU-minutes."]}}